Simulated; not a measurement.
{"formula": "FrPuO4", "space_group": "P4/mmm", "property": "magnetic ground state among collinear orders", "method": {"name": "r²SCAN+U (U = 1 eV on Pu)", "program": "dft", "known_error": "Our tests don't give its error for the magnetic order of a compound of Np or Pu, and it can choose the wrong order, or give one to a crystal that really has none."}, "notes": ["The moments are spins alone, and a site's is that within a sphere whose radius is about 0.4 of its atom's shortest bond.", "A label such as O2 counts that element's sites, in the structure's order.", "The values with spin–orbit coupling rest on a further run, with no atom moved and the spins started along c. All the others leave it out. A small change in an actinide's spin doesn't show that the coupling matters little.", "Nearly all the compounds of Fr from which the hull is built are copies of like elements' compounds, so a missing competing phase is likelier than usual.", "The moments on plutonium are the spins alone, without the orbital moment, which opposes the spin and is usually as large or larger. The real moments on plutonium, and their order, may be quite different, or they may vanish.", "With spin–orbit coupling a gap in r²SCAN+U is usually too narrow, so it needn't be nearer the real one than the gap without."], "caution": "Some of these results are doubtful; see the notes after them.", "structure": {"cell": {"a": 4.202, "c": 6.445}, "sites": [["Fr", "1a", 0, 0, 0], ["Pu", "1d", 0.5, 0.5, 0.5], ["O", "2e", 0, 0.5, 0.5], ["O", "2h", 0.5, 0.5, 0.2201]], "relaxed_in": "r²SCAN+U (U = 1 eV on Pu)", "starting_structure": "a guess, made by putting other elements into another crystal's structure, with its cell estimated from like compounds, by learned potentials and a fit to DFT's volumes"}, "values": {"magnetic_order": "antiferromagnetic", "kind_of_order_is_decided_in_this_method": true, "net_moment_μB_per_formula_unit": 0.0, "site_moments_μB": {"Pu": [1.07, -1.07], "O2": [0.05, -0.05]}, "with_spin_orbit": {"sizes_of_spin_moments_μB": {"Pu": 1.05}}, "without_it_on_the_same_k_points": {"sizes_of_spin_moments_μB": {"Pu": 1.08}}, "list_of_orders": [{"order": "the ground state's order (spins opposed in all of the Pu–Pu pairs at 4.21 Å and all at 6.44 Å)", "energy_meV_per_magnetic_atom": -29}, {"order": "spins opposed in all of the Pu–Pu pairs at 4.21 Å and none at 6.44 Å", "energy_meV_per_magnetic_atom": -29}, {"order": "spins opposed in half of the Pu–Pu pairs at 4.21 Å and all at 6.44 Å", "energy_meV_per_magnetic_atom": -14.2}, {"order": "spins opposed in half of the Pu–Pu pairs at 4.21 Å and none at 6.44 Å", "energy_meV_per_magnetic_atom": -14.0}, {"order": "parallel spins", "energy_meV_per_magnetic_atom": 0}]}, "ground_state": {"method": "r²SCAN+U", "program": "dft", "energy_above_hull_meV_per_atom": 26}, "notes_on_the_results": {"notes": ["By their coarse meshes of k-points, the list's energies can be several meV off.", "Spins are opposed in all of the Pu–Pu pairs at 4.20 Å and in none at 5.94 Å. The spins form alternating (111) layers, 2.7 Å apart. The pairs that O bridges at over 140° are Pu–O–Pu at 4.20 Å (180°), all opposed.", "This is the lowest state found from seven collinear starts. The list's distances and energies, per Pu, are from rougher runs with fewer k-points, on the structure relaxed from parallel spins. With the two compared states relaxed and with the full k-points, this state lies 29 meV per Pu below parallel spins. The list leaves out further states, from −0.2 up.", "The electrons with a U may settle in several states, and this is the lowest that a search found in this cell."]}}